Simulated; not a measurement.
{"formula": "MgTa2O6", "space_group": "P4_2/mnm", "property": "relaxed structure and ground state", "method": {"name": "r²SCAN", "program": "dft", "spin_orbit_shift_from": {"band gap": "r²SCAN+SOC", "formation energy": "r²SCAN+SOC"}, "in_general": "The crystal is relaxed with density functional theory in a plane-wave PAW code, using r²SCAN, a meta-GGA functional, with spin. DFT starts from a learned potential's guess (PET-MAD or PET-OMat) where that lies near the starting structure, and from the starting structure too where the guess goes far. A few collinear magnetic orders are tried wherever a moment survives, and the relaxation keeps the starting symmetry unless such an order lowers it. All this is at 0 K, for perfectly ordered crystals, without zero-point energy, spin–orbit coupling, a Hubbard U or long-range dispersion forces."}, "structure": {"cell": {"a": 4.724, "c": 9.191}, "sites": [["Mg", "2a", 0, 0, 0], ["Ta", "4e", 0, 0, 0.3322], ["O", "4f", 0.3106, 0.3106, 0], ["O", "8j", 0.2977, 0.2977, 0.3244]], "relaxed_in": "r²SCAN", "starting_structure": "a measured one from the Crystallography Open Database", "before_relaxation": {"space_group": "P4_2/mnm", "cell": {"a": 4.719, "c": 9.2}, "sites": [["Mg", "2a", 0, 0, 0], ["Ta", "4e", 0, 0, 0.3319], ["O", "4f", 0.308, 0.308, 0], ["O", "8j", 0.297, 0.297, 0.323]]}}, "values": {"volume_Å3_per_atom": 11.4, "density_g_per_cm3": 7.81, "formation_energy_eV_per_atom": -3.135, "cohesive_energy_eV_per_atom": 6.99, "band_gap_eV": 3.4, "least_direct_gap_eV": 3.44, "formation_energy_with_spin_orbit_eV_per_atom": -3.131, "band_gap_with_spin_orbit_eV": 3.39, "magnetic_order": "none"}, "measured": ["Measured at an unlisted temperature: a = 4.719 Å and c = 9.200 Å (Journal of Solid State Chemistry 142, 263, 1999; COD 2002433). The relaxed volume is 0.1% larger. In the measured cell, the relaxed fractional coordinates put every atom within 0.02 Å of its measured place."], "notes_on_the_results": {"notes": ["Relaxed MgTa₂O₆: space group P4_2/mnm, 18 atoms in the primitive cell, 11.40 Å³ per atom, 7.81 g/cm³", "Neighbours: Mg has 6 O (2 at 2.08 and 4 at 2.11 Å) [MgO₆ octahedron, angles 80 to 100°]. Ta has 6 O (2 at 1.97, 2 at 1.99 and 2 at 2.00 Å) [TaO₆ octahedron, angles 79 to 97°]. O1 has 2 Ta at 2.00 Å and 1 Mg at 2.08 Å. O2 has 2 Ta at 1.97 and 1.99 Å and 1 Mg at 2.11 Å. The shortest Mg–Ta distance is 3.05 Å and Ta–Ta 3.09 Å.", "Formation energy: −3.135 eV per atom, from hcp Mg (space group P6_3/mmc), bcc Ta (space group Im-3m) and O₂ molecules.", "Magnetism: no moments survive from a start with parallel spins.", "Band gap (r²SCAN): 3.40 eV, indirect, from Γ to a point near k = (0.2, 0, 0). At their nearest, the two edges' k-points lie 0.27 Å⁻¹ apart. The least direct gap is 3.44 eV, at Γ. Here k is in the reciprocal axes of the conventional cell.", "Band gap in r²SCAN, with spin–orbit coupling: 3.39 eV, against 3.40 eV without it. With it the least direct gap is 3.44 eV.", "In r²SCAN the coupling raises the formation energy by 0.004 eV per atom, to −3.131."]}, "run_times": {"this_calculation": ["r²SCAN single point, 3 runs (18 atoms): from 4 s (36 k-points) to 16 s (192 k-points) on 4 vCPUs, summing to 28 s.", "r²SCAN relaxation (18 atoms, 75 k-points, 6 steps): 8 s on 4 vCPUs (Intel Xeon 6975P-C).", "r²SCAN single point with band energies, 3 runs (18 atoms, 75 k-points): from 7 s (bands at 10 k-points) to 11 s (bands at 59 k-points) on 4 vCPUs (Intel Xeon 6975P-C), summing to 25 s.", "r²SCAN+SOC single point with band energies (18 atoms, 36 k-points, bands at 12 k-points): 14 s on 4 vCPUs (AMD EPYC 9R45).", "Together these used 5.0 vCPU-minutes."]}}